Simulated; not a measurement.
{"formula": "BaPdIrO6", "space_group": "P312", "property": "Mössbauer parameters", "of": {"nucleus": "193Ir"}, "method": {"name": "r²SCAN", "program": "dft", "known_error": "These runs use the DFT code's usual PAW data, as the ground state did."}, "notes": ["The hyperfine field rests on the calculated magnetic order, leaves out its orbital and dipolar parts, which can be as large, and isn't given as a value. It has hardly been tested at this nucleus, and may be several times off.", "Spin–orbit coupling is left out, which can move the gradients at and beside Ir. In our tests it moved some heavy elements' by next to nothing, and Bi's in Bi₂Se₃ by over half.", "The gradients are those of the magnetic state, whose order, uneven filling of the orbitals or slight distortion can give a site a gradient or an asymmetry that the structure's symmetry forbids.", "The gradient at Ir depends on how its open d shell is filled, which spin–orbit coupling, left out here, can change. In our tests on four salts of Fe with nearly degenerate d orbitals, the splittings were mostly 1.6 to 3 times too large.", "The remaining notes are on the crystal's structure and ground state.", "The magnetic orders were compared without spin–orbit coupling, which is strong on Ir, and can change which is lowest.", "r²SCAN can choose the wrong magnetic order, or give one to a crystal that really has none."], "caution": "The crystal's structure or ground state is in some doubt; see the notes after the results.", "values": {"sites": {"Ir": {"isomer_shift_mm_per_s": 0.82, "quadrupole_splitting_mm_per_s": 1.64, "Vzz_1e21_V_per_m2": 10.6, "asymmetry": 0, "Vzz_axis": "along c", "contact_hyperfine_field_T": null}}}, "structure": {"cell": {"a": 5.228, "c": 5.766}, "sites": [["Ba", "1a", 0, 0, 0], ["Pd", "1d", "1/3", "2/3", 0.5], ["Ir", "1f", "2/3", "1/3", 0.5], ["O", "6l", 0.3784, 0.0094, 0.6859]], "relaxed_in": "r²SCAN", "starting_structure": "a calculated one from the Alexandria database"}, "ground_state": {"method": "r²SCAN", "program": "dft", "energy_above_hull_meV_per_atom": 11, "magnetic_order": "antiferromagnetic"}, "notes_on_the_results": {"notes": ["The parameters are for atoms at rest. Velocities are for the γ ray of 73 keV. The splitting has the sign of eQVzz, for the ground level's tabulated quadrupole moment Q of +751 mb (Stone, IAEA, INDC(NDS)-0833, 2021).", "At Ir the calculation gives a contact hyperfine field of size 83.0 T.", "By Löwdin's projections in the DFT code, Ir's d orbitals hold 6.58 electrons, and dxy + dx²−y² − (dxz + dyz)/2 − dz² is +0.03, with z along the axis of Vzz. These counts move charge from anions to cations, so they compare only between sites with like neighbours, and to about 0.03 electron. A positive imbalance makes Vzz more positive, but uneven p orbitals, which aren't counted, often outweigh it.", "The isomer shift is against Ir metal, from the density at the nucleus by a straight line that is fitted to the measured shifts of 7 sites. So few sites make the known error itself unsure, and five of them are complex ions, which we calculated in salts of our own choice.", "The remaining notes are on the crystal's structure and ground state.", "Without a U, the gap in r²SCAN of a compound with moments on an open d shell can be several times too narrow."]}, "run_times": {"this_property": ["r²SCAN single point with electric field gradients (18 atoms, 196 k-points, spin-polarised): 2.3 min on 4 vCPUs (Intel Xeon).", "r²SCAN single point (18 atoms, 196 k-points, spin-polarised): 26 s on 16 vCPUs (AMD EPYC).", "Together these used 16 vCPU-minutes."]}}